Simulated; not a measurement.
{"formula": "Tl2LaP2S7", "space_group": "C2/m", "property": "refractive index and optical absorption", "method": {"name": "r²SCAN+rVV10 by independent particles, moved to HSE06's gap, without excitons, local fields, phonons or spin–orbit coupling", "program": "dft", "known_error": "In our tests on 54 crystals with direct gaps over 1.2 eV, it missed the refractive index measured below the gap by 3% on average, while Abbe numbers were about a quarter too high, and absorption near the edge was often only half the measured."}, "notes": ["The onsets share the error of HSE06's gap. In our tests on 150 semiconductors to which it gave 1 to 4 eV, HSE06 missed the measured gap by 0.3 eV on average, and was up to about 1 eV too narrow in ionic ones.", "Coordinates of k are in the reciprocal axes of the conventional cell.", "The remaining notes are on the crystal's structure and ground state.", "The gap in r²SCAN+rVV10 is typically 20 to 30% too narrow, by our tests."], "caution": "Some of these results are doubtful; see the notes after them.", "values": {"refractive_index_at_long_wavelengths": 2.42, "electronic_permittivity": 5.84, "refractive_index_at_589_nm": 2.54, "refractive_index_at_589_nm_by_polarisation": {"at 15° from a": 2.45, "along b": 2.57, "at 33° from c": 2.6}, "birefringence_at_long_wavelengths": 0.131, "birefringence_at_589_nm": 0.15, "abbe_number": 15, "onset_of_direct_absorption_at_1_per_μm_eV": 3.53, "onset_above_band_gap_eV": 0.47, "onset_of_direct_absorption_at_10_per_μm_eV": 4.03, "direct_absorption_at_589_nm_per_μm": 0, "efficiency_of_an_ideal_solar_cell_0.5_μm_thick_by_direct_absorption_percent": 1.5}, "structure": {"cell": {"a": 20.618, "b": 6.639, "c": 9.272, "beta": 108.07}, "sites": [["Tl", "4i", 0.0096, 0, 0.252], ["Tl", "4i", 0.3154, 0, 0.6761], ["La", "4i", 0.3466, 0, 0.1628], ["P", "4i", 0.1645, 0, 0.0698], ["P", "4i", 0.4536, 0, 0.5349], ["S", "4i", 0.2133, 0, 0.906], ["S", "4i", 0.2324, 0, 0.2825], ["S", "4i", 0.4897, 0, 0.7618], ["S", "8j", 0.0994, 0.2504, 0.5592], ["S", "8j", 0.1028, 0.2451, 0.0417]], "relaxed_in": "r²SCAN+rVV10", "starting_structure": "a calculated one from the Materials Project"}, "ground_state": {"method": "r²SCAN+rVV10", "program": "dft", "energy_above_hull_meV_per_atom": 0, "magnetic_order": "none"}, "notes_on_the_results": {"notes": ["Every transition is moved up by 0.67 eV, which makes the least direct gap 3.08 eV, as in HSE06. That is also its band gap, to within 0.02 eV.", "The transition across r²SCAN+rVV10's least direct gap, at a point near k = (0.37, 0, −0.43), is weak: its Kane energy 2|p|²/m is 0.01 eV, as a mean over polarisations. The first transition at that point whose mean Kane energy is 1 eV or more lies 1.47 eV higher.", "Direct absorption that is under 1 per μm, but can still matter in a thick piece, begins at the least direct gap of 3.08 eV.", "Some polarisation reaches 1 per μm at 3.38 eV, and at 3.60 eV all of them do, a spread of 0.21 eV. The first polarisation lies along b and the last nearly perpendicular to the ab plane, 90° apart.", "Up to 10 eV, the mean ε₂, smoothed, has a peak of 11 at 6.1 eV.", "Sunlight (AM1.5G) offers 1.5 mA/cm² above the band gap of 3.06 eV, of which a film 500 nm thick on a mirror, with no reflection at its front, absorbs 0.6. With only the radiative loss of a perfect absorber with that gap, a film's efficiency would be 1.5%.", "Local fields, which are strong in a molecule or a molecular ion, would lower the index most along its bonds, and can halve the birefringence. If p, d or f levels of Tl form a band edge, spin–orbit coupling mixes them, which can brighten a weak or forbidden transition, though not one that parity forbids, and can shrink the spread between polarisations. r²SCAN+rVV10 misplaces the f levels of La, so the transitions from or to them are unreliable.", "Spin–orbit coupling, which is left out, narrows the least direct gap by 0.08 eV, and may move the onsets by as much."]}, "run_times": {"this_property": ["HSE06 single point with band energies (24 atoms, 16 k-points, bands at 5 k-points): 33 s on 32 vCPUs (AMD EPYC).", "r²SCAN+rVV10 single point with independent-particle optics, 2 runs (24 atoms, 36 k-points): 23 s (1 k-point for the optics, 66 empty bands) and 4.2 min (134 empty bands) on 16 vCPUs (AMD EPYC).", "Together these used 91 vCPU-minutes."]}}